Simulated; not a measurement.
{"formula": "Y2CuZn3Ga4", "space_group": "P-4m2", "property": "plasma frequency and Fermi velocity", "method": {"name": "r²SCAN", "program": "The DFT code and BoltzTraP2 26.3.1", "known_error": "In our tests on 28 metals, its plasma frequencies missed the measured ones by 13% in the median and were mostly too high, most of all in the magnets Fe and FeSn, at 1.7 and 2.6 times the measured."}, "notes": ["BoltzTraP2 interpolated the bands from 288 irreducible k-points. The sums over the Fermi surface are at 300 K, without spin–orbit coupling. The plasma frequency is Drude's, unscreened. All electrons are taken to have one mean free path λ, which isn't calculated. Correlations that make electrons heavier are left out."], "values": {"plasma_frequency_eV": 5.23, "rms_fermi_velocity_1e5_m_per_s": 7.86, "resistivity_times_mean_free_path_1e-16_ohm_m2": 14.8, "lowest_plasma_frequency_eV": 4.91, "highest_plasma_frequency_eV": 5.39, "resistivity_times_mean_free_path_along_best_axis_1e-16_ohm_m2": 13.9, "resistivity_times_mean_free_path_along_worst_axis_1e-16_ohm_m2": 17.1}, "structure": {"cell": {"a": 4.093, "c": 10.535}, "sites": [["Y", "2g", 0, 0.5, 0.2433], ["Cu", "1a", 0, 0, 0], ["Zn", "1b", 0.5, 0.5, 0], ["Zn", "2g", 0, 0.5, 0.642], ["Ga", "1c", 0.5, 0.5, 0.5], ["Ga", "1d", 0, 0, 0.5], ["Ga", "2g", 0, 0.5, 0.8695]], "relaxed_in": "r²SCAN", "starting_structure": "a calculated one from the Alexandria database"}, "ground_state": {"method": "r²SCAN", "program": "dft", "energy_above_hull_meV_per_atom": 31, "magnetic_order": "none"}, "notes_on_the_results": {"notes": ["The plasma frequency is 5.39 eV in the ab plane and 4.91 along c, with a root mean square of 5.23. On their own k-mesh, these sums have 0.30 states per eV and atom at the Fermi level.", "The resistivity times λ is 13.9 × 10⁻¹⁶ Ω m² in the ab plane and 17.1 along c, with a harmonic mean of 14.8."]}, "run_times": {"this_property": ["r²SCAN single point with band energies (10 atoms, 256 k-points, bands at 50 k-points): 21 s on 4 vCPUs (AMD EPYC).", "r²SCAN single point with band energies, 4 runs (10 atoms, 256 k-points): from 12 s (bands at 126 k-points) to 26 s (bands at 320 k-points) on 16 vCPUs (AMD EPYC), summing to 74 s.", "BoltzTraP2, band interpolation and Boltzmann transport, 3 runs (10 atoms, 5 bands): from 9 s (50 irreducible k-points) to 10 s (288 irreducible k-points) on 4 vCPUs (Intel Xeon), summing to 29 s.", "Together these used 23 vCPU-minutes."]}}